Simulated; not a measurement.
{"formula": "Ce2PaS6", "space_group": "Immm", "property": "relaxed structure and formation energy", "method": {"name": "r²SCAN", "program": "dft", "known_error": "On compounds of Pa to Cm in our tests, with or without rVV10, it missed over 50 measured formation enthalpies by 0.07 to 0.08 eV per atom and 147 volumes by 2.2% on average. Its competing phases and elements may have used any of our builds. Put on one zero, their energies agreed within 0.13 meV per atom in nine of ten, but about one magnetic run in fifty ended in another state."}, "notes": ["A learned potential took the relaxation's first steps, and DFT finished it. No distortion of lower symmetry was looked for, except any that an order of spins or orbitals brings, so the crystal may be unstable against one.", "The values with spin–orbit coupling rest on a further run, with no atom moved and the spins started along c. All the others leave it out. With Pa to Cm we haven't tested the coupling's effect on the formation energy against measurement, and it can differ much between functionals and between programs.", "The hull is built from a list of measured and predicted phases of these elements, in the same method. Most of those were relaxed by a learned potential and then loosely by DFT, which in a few left the potential's cell as it was.", "In our tests the cohesive energies of Th to Cm missed by up to 1 eV per atom.", "The states at the Fermi level are averaged over about 0.1 eV.", "A label such as S1 counts that element's sites, in the structure's order.", "The formation energy is relative to fcc Ce, tetragonal Pa and orthorhombic S₈.", "Our list of phases has no other structure of this formula, so none was compared.", "Few compounds of Pa have been made, so a missing competing phase is likelier than usual.", "r²SCAN leaves the 4f electron of trivalent Ce at the Fermi level, which can make an insulator a metal. A partly filled 4f shell has several states in r²SCAN, and a calculation can end in one that is up to 0.1 eV per atom above the lowest.", "Protactinium has no stable isotope, so this crystal is radioactive.", "r²SCAN can give a metal moments that are too large, or that the real one lacks, and can choose the wrong order.", "The moment on Ce is the spin alone, without the orbital moment, which opposes the spin and is usually larger."], "caution": "Some of these results are doubtful; see the notes after them.", "structure": {"cell": {"a": 4.672, "b": 6.592, "c": 13.79}, "sites": [["Ce", "4i", 0, 0, 0.3329], ["Pa", "2a", 0, 0, 0], ["S", "4h", 0, 0.2634, 0.5], ["S", "8l", 0, 0.2459, 0.1612]], "relaxed_in": "r²SCAN", "before_relaxation": {"source": "a calculated one from the Alexandria database", "space_group": "Immm", "cell": {"a": 4.661, "b": 6.577, "c": 13.799}, "sites": [["Ce", "4i", 0, 0, 0.3328], ["Pa", "2a", 0, 0, 0], ["S", "4h", 0, 0.2624, 0.5], ["S", "8l", 0, 0.2461, 0.1614]]}}, "values": {"formation_energy_eV_per_atom": -2.077, "energy_above_hull_meV_per_atom": 0, "cohesive_energy_eV_per_atom": 5.64, "band_gap_eV": 0.0, "states_at_fermi_level_per_eV_per_atom": 0.65, "unenhanced_sommerfeld_coefficient_mJ_per_K2_per_mol_of_atoms": 1.54, "density_g_per_cm3": 5.5, "volume_Å3_per_atom": 23.59, "magnetic_order": "antiferromagnetic", "kind_of_order_is_decided_in_this_method": false, "net_moment_μB_per_formula_unit": 0.0, "formation_energy_with_spin_orbit_eV_per_atom": -2.083, "band_gap_with_spin_orbit_eV": 0.0, "states_at_fermi_level_with_spin_orbit_per_eV_per_atom": 0.67, "dimensions_of_bonding": 3, "is_polar": false, "nearest_neighbours_Å": {"Pa–S": 2.75, "Ce–S": 2.87}, "neighbours": {"Ce": "8 S (2 at 2.87, 4 at 2.88 and 2 at 2.89 Å) [CeS₈ cube]", "Pa": "8 S (4 at 2.75 and 4 at 2.81 Å) [PaS₈ cube]", "S1": "2 Pa at 2.81 Å and 2 Ce at 2.89 Å", "S2": "1 Pa at 2.75 Å and 3 Ce (1 at 2.87 and 2 at 2.88 Å)"}, "lowest_mixture_of_other_formulas": [{"formula": "CePaS4", "space_group": "I4_1/amd", "share_of_atoms": 0.667, "formation_energy_eV_per_atom": -2.073, "structure_is_by_analogy": true}, {"formula": "Ce3S5", "space_group": "Pnma", "share_of_atoms": 0.222, "formation_energy_eV_per_atom": -2.314, "structure_is_by_analogy": true}, {"formula": "CeS3", "space_group": "P2_1/m", "share_of_atoms": 0.111, "formation_energy_eV_per_atom": -1.567, "structure_is_by_analogy": true}], "energy_above_that_mixture_meV_per_atom": -7}, "notes_on_the_results": {"notes": ["Through its 8 S, Ce shares edges with 7 Ce and 5 Pa. Through its 8 S, Pa shares edges with 10 Ce and 2 Pa.", "The relaxed crystal is itself among the listed phases, one from Alexandria.", "The magnetic order is undecided, since the lowest states are too close to rank with confidence."]}, "run_times": {"relaxation_and_ground_state": ["The learned potential PET-MAD, first guess at the structure, which DFT may not use (9 atoms): 13 s on 4 vCPUs (Intel Xeon).", "r²SCAN single point, 8 runs (9 atoms): from 11 s (160 k-points, light settings) to 38 s (160 k-points, spin-polarised, light settings) on 4 vCPUs (Intel Xeon), summing to 3.6 min.", "r²SCAN single point, 10 runs (spin-polarised): from 10 s (18 atoms, 120 k-points, light settings) to 3.2 min (36 atoms, 64 k-points, light settings) on 16 vCPUs, summing to 7.3 min.", "r²SCAN relaxation (9 atoms, 200 k-points, spin-polarised, 5 steps): 27 s on 16 vCPUs (Intel Xeon).", "r²SCAN single point (18 atoms, 120 k-points, spin-polarised, light settings): 79 s on 16 vCPUs (Intel Xeon).", "r²SCAN single point with band energies (18 atoms, 216 k-points, bands at 115 k-points, spin-polarised): 61 s on 16 vCPUs (Intel Xeon).", "r²SCAN single point with density of states (18 atoms, 64 k-points, 512-point k-mesh for the density of states, spin-polarised): 66 s on 16 vCPUs (Intel Xeon).", "r²SCAN+SOC single point with density of states (18 atoms, 64 k-points, 512-point k-mesh for the density of states): 18 min on 16 vCPUs (Intel Xeon).", "Together these used 8.1 vCPU-hours."]}}